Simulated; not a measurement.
{"formula": "PuBr5Cl", "space_group": "Cm", "property": "altermagnetism and spin splitting", "method": {"name": "r²SCAN+rVV10", "program": "dft", "known_error": "Its classing of a given order agreed with a second analysis for all 137 antiferromagnets in our tests, so it is as sure as the calculated order and structure."}, "notes": ["These values belong to the calculated collinear order, which may well not be the real one, and another order would have others.", "The values leave out spin–orbit coupling.", "The remaining notes are on the crystal's structure and ground state.", "A partly filled 5f shell has several states in r²SCAN, and a calculation can end in one that is up to 0.1 eV per atom above the lowest, with another gap and another ranking of the magnetic orders. An order of the 5f electrons can distort a crystal far more here than it really does: in our tests it strained a cubic one by 3.5%.", "The moments on plutonium are the spins alone, without the orbital moment, which opposes the spin and is usually as large or larger. The real moments on plutonium, and their order, may be quite different, or they may vanish.", "r²SCAN+rVV10 can give a metal moments that are too large, or that the real one lacks, and can choose the wrong order."], "caution": "The crystal's structure or ground state is in some doubt; see the notes after the results.", "values": {"is_altermagnet": false, "largest_spin_moment_within_a_sphere_μB": 3.99}, "structure": {"cell": {"a": 13.298, "b": 5.283, "c": 14.062, "beta": 106.51}, "sites": [["Pu", "2a", 0, 0, 0], ["Pu", "2a", 0.3491, 0, 0.5237], ["Br", "2a", 0.0245, 0, 0.8092], ["Br", "2a", 0.1945, 0, 0.609], ["Br", "2a", 0.2032, 0, 0.0975], ["Br", "2a", 0.4903, 0, 0.4239], ["Br", "2a", 0.5163, 0, 0.7027], ["Br", "2a", 0.9406, 0, 0.164], ["Br", "4b", 0.2101, 0.2484, 0.3444], ["Br", "4b", 0.2971, 0.2525, 0.8831], ["Cl", "2a", 0.5425, 0, 0.9927], ["Cl", "2a", 0.8774, 0, 0.5607]], "relaxed_in": "r²SCAN+rVV10", "starting_structure": "a calculated one from the Alexandria database"}, "ground_state": {"method": "r²SCAN+rVV10", "program": "dft", "energy_above_hull_meV_per_atom": 130, "magnetic_order": "antiferromagnetic"}, "notes_on_the_results": {"notes": ["In the calculated order, spins are parallel out to 7.15 Å, and opposed in all of the Pu1–Pu2 pairs at 7.51 Å and in all at 8.58 Å. An element's sites are numbered as they come in the structure. The real crystal's pattern can be another.", "It isn't an altermagnet, since a translation takes one spin's atoms to the other's, which makes the two spins' bands the same at every k-point. None of the orders that were searched is one.", "The remaining notes are on the crystal's structure and ground state.", "The crystal's relaxation began in space group Imm2 with 7 atoms in the primitive cell, and didn't keep that symmetry.", "Against the structure on which the magnetic orders were first compared, the lowest one's relaxation strains the crystal by up to 3.0% and shifts atoms by up to 2.11 Å.", "r²SCAN puts the filled 5f levels of plutonium too high and the empty ones too low, which can close a gap. Such salts are usually insulators, so the real crystal may well have a gap.", "Spin–orbit coupling takes the ground state's density of states at the Fermi level from 0.22 to 0.26 per eV per atom."]}}